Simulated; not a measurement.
{"formula": "Rb3ScPu2S6", "space_group": "C2/m", "property": "altermagnetism and spin splitting", "method": {"name": "r²SCAN+rVV10", "program": "dft", "known_error": "Its classing of a given order agreed with a second analysis for all 137 antiferromagnets in our tests, so it is as sure as the calculated order and structure."}, "notes": ["These values belong to the calculated collinear order, which may well not be the real one, and another order would have others.", "The values leave out spin–orbit coupling.", "The remaining notes are on the crystal's structure and ground state.", "A partly filled 5f shell has several states in r²SCAN, and a calculation can end in one that is up to 0.1 eV per atom above the lowest, with another gap and another ranking of the magnetic orders.", "The moments on plutonium are the spins alone, without the orbital moment, which opposes the spin and is usually as large or larger. The real moments on plutonium, and their order, may be quite different, or they may vanish. With five 5f electrons plutonium's real moment is about 1 μB at most, and with six it is zero, so a larger spin here doesn't mean a larger real moment.", "r²SCAN puts the filled 5f levels of plutonium too high and the empty ones too low, so the real gap may be much wider than r²SCAN's.", "With spin–orbit coupling a gap in r²SCAN+rVV10 is usually too narrow, so it needn't be nearer the real one than the gap without.", "r²SCAN+rVV10 can choose the wrong magnetic order, or give one to a crystal that really has none."], "caution": "The crystal's structure or ground state is in some doubt; see the notes after the results.", "values": {"is_altermagnet": false, "largest_spin_moment_within_a_sphere_μB": 4.72}, "structure": {"cell": {"a": 7.026, "b": 12.161, "c": 7.917, "beta": 107.17}, "sites": [["Rb", "2a", 0, 0, 0], ["Rb", "4g", 0, 0.3306, 0], ["Sc", "2d", 0, 0.5, 0.5], ["Pu", "4h", 0, 0.1664, 0.5], ["S", "4i", 0.2482, 0, 0.6919], ["S", "8j", 0.2218, 0.3419, 0.6908]], "relaxed_in": "r²SCAN+rVV10", "starting_structure": "a calculated one from the Alexandria database"}, "ground_state": {"method": "r²SCAN+rVV10", "program": "dft", "energy_above_hull_meV_per_atom": 10, "magnetic_order": "antiferromagnetic"}, "notes_on_the_results": {"notes": ["In the calculated order, spins are opposed in 1/3 of the Pu–Pu pairs at 4.05 Å. The real crystal's pattern can be another.", "It isn't an altermagnet, since a translation takes one spin's atoms to the other's, which makes the two spins' bands the same at every k-point. None of the orders that were searched is one.", "The remaining notes are on the crystal's structure and ground state.", "In its magnetic order, a distortion shifts atoms by up to 0.02 Å, which is averaged out in the structure that is given.", "The ground state's band edges weren't searched for again with spin–orbit coupling, so its gap with that may be too wide."]}}